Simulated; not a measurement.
{"material": "amorphous B₀.₈Mg₀.₂O₁.₂N₀.₁₃ on GaN", "family": "amorphous insulators on GaN and silicon carbide", "design": {"channel": "GaN", "host": "B", "guest": "Mg", "share": 0.2, "nitrogen": 0.1}, "what": "one periodic stack of amorphous B₀.₈Mg₀.₂O₁.₂N₀.₁₃ and GaN(0001), with two interfaces", "formula": "Ga120Mg12B49H18N129O81", "method": "Quenched from the melt with the learned potential PET-MAD, and partly relaxed in r²SCAN with the channel's inner planes held. The barriers use this stack's line-up, HSE06 edges for the channel, and dielectric-dependent PBE0 edges for the vibrating glass. The channel is two mirrored halves, whose backs are capped with hydrogen and face each other across a gap.", "check_against_measurements": {"summary": "Barriers for holes were compared with 18 photoemission values from three groups, mostly of simple oxides on GaN. A change of insulator within one group's values was 0.63 eV off, against 1.03 eV for predicting no change, but among the metal oxides alone it was hardly better than predicting no change. Barriers for electrons failed the same check (1.6 eV off, no better than no change), and oxynitrides, the interface's own dipole and the other properties are unchecked.", "properties": {"barrier for holes": {"bar": "missed, with an error in a change of 0.63 eV, where 0.5 was allowed and predicting no change gives 1.03", "least_change_taken_as_resolved": "0.65 eV"}}, "failed": {"barrier for electrons": "an error in a change of 1.63 eV, against a bar of 0.50 and 1.60 for predicting no change"}}, "known_limit": "Against 12 measured cases on GaN and SiC, ten of this method's conduction edges were within about 0.8 eV, as often high as low. MgO's was about 3 eV too low, and that of an oxide of Al and Ti 1.5 eV too high. So a change in the barrier for electrons between insulators was no better than predicting none.", "caveats": ["By our own rule, a cell is partly crystallised if its cations' strongest Bragg peak is over half a perfect crystal's. Glassy ones have 0.15 to 0.4 of it, and some lie between.", "The hybrid's gaps of these glasses can miss those of real films by about 2 eV either way. Silica's is 9.9 eV against a measured 8.9 (Afanas'ev and Stesmans, 2000), and MgO's barriers on GaN are 2.3 eV for holes and 0.1 for electrons, against a measured 1.2 and 2.8 (Supardan and colleagues, 2019)."], "quench_ps": 13.8, "partly_crystallised": false, "strongest_bragg_peak_of_the_cations": 0.111, "barriers_ev": {"electrons": 3.804, "holes": 1.277}, "r2scan_gap_at_one_k_point_ev": 1.339, "largest_force_left_ev_angstrom": 0.065, "structure_from_learned_potential": {"lattice_angstrom": [[9.567, 5.524, 0.0], [-9.567, 5.524, 0.0], [0.0, 0.0, 49.054]], "sites_fractional": [["Ga", 0.9923, 0.4887, 0.5734], ["Ga", 0.1641, 0.8376, 0.5742], ["Ga", 0.9906, 0.9948, 0.5713], ["Ga", 0.1702, 0.3304, 0.5717], ["Ga", 0.3246, 0.6577, 0.571], ["Ga", 0.3256, 0.1635, 0.5663], ["Ga", 0.4945, 0.4985, 0.5708], ["Ga", 0.6576, 0.8367, 0.575], ["Ga", 0.5008, 0.0011, 0.5699], ["Ga", 0.6612, 0.3234, 0.5714], ["Ga", 0.8255, 0.6601, 0.5703], ["Ga", 0.8431, 0.1673, 0.5721], ["N", 0.1573, 0.6657, 0.5613], ["N", 0.3327, 0.9994, 0.5587], ["N", 0.1582, 0.1579, 0.5576], ["N", 0.3319, 0.4964, 0.5569], ["N", 0.4895, 0.8287, 0.559], ["N", 0.497, 0.3303, 0.5588], ["N", 0.6608, 0.6687, 0.5602], ["N", 0.8242, 0.9938, 0.5582], ["N", 0.6717, 0.1649, 0.559], ["N", 0.8265, 0.4922, 0.5591], ["N", 0.9939, 0.828, 0.5597], ["N", 0.0073, 0.3346, 0.5579], ["Ga", 0.1649, 0.6664, 0.5201], ["Ga", 0.333, 0.9984, 0.5183], ["Ga", 0.1641, 0.1659, 0.518], ["Ga", 0.3328, 0.4994, 0.5182], ["Ga", 0.4994, 0.832, 0.5192], ["Ga", 0.5009, 0.3343, 0.5183], ["Ga", 0.6658, 0.6683, 0.5196], ["Ga", 0.8314, 0.9989, 0.5191], ["Ga", 0.6685, 0.1668, 0.5189], ["Ga", 0.8333, 0.4989, 0.5191], ["Ga", 0.9996, 0.833, 0.5194], ["Ga", 0.0012, 0.3337, 0.5188], ["N", 0.0, 0.5, 0.506], ["N", 0.1667, 0.8333, 0.506], ["N", 0.0, 0.0, 0.506], ["N", 0.1667, 0.3333, 0.506], ["N", 0.3333, 0.6667, 0.506], ["N", 0.3333, 0.1667, 0.506], ["N", 0.5, 0.5, 0.506], ["N", 0.6667, 0.8333, 0.506], ["N", 0.5, 0.0, 0.506], ["N", 0.6667, 0.3333, 0.506], ["N", 0.8333, 0.6667, 0.506], ["N", 0.8333, 0.1667, 0.506], ["Ga", 0.0, 0.5, 0.4661], ["Ga", 0.1667, 0.8333, 0.4661], ["Ga", 0.0, 0.0, 0.4661], ["Ga", 0.1667, 0.3333, 0.4661], ["Ga", 0.3333, 0.6667, 0.4661], ["Ga", 0.3333, 0.1667, 0.4661], ["Ga", 0.5, 0.5, 0.4661], ["Ga", 0.6667, 0.8333, 0.4661], ["Ga", 0.5, 0.0, 0.4661], ["Ga", 0.6667, 0.3333, 0.4661], ["Ga", 0.8333, 0.6667, 0.4661], ["Ga", 0.8333, 0.1667, 0.4661], ["N", 0.1667, 0.6667, 0.453], ["N", 0.3333, 1.0, 0.453], ["N", 0.1667, 0.1667, 0.453], ["N", 0.3333, 0.5, 0.453], ["N", 0.5, 0.8333, 0.453], ["N", 0.5, 0.3333, 0.453], ["N", 0.6667, 0.6667, 0.453], ["N", 0.8333, 1.0, 0.453], ["N", 0.6667, 0.1667, 0.453], ["N", 0.8333, 0.5, 0.453], ["N", 0.0, 0.8333, 0.453], ["N", 1.0, 0.3333, 0.453], ["Ga", 0.1667, 0.6667, 0.4131], ["Ga", 0.3333, 1.0, 0.4131], ["Ga", 0.1667, 0.1667, 0.4131], ["Ga", 0.3333, 0.5, 0.4131], ["Ga", 0.5, 0.8333, 0.4131], ["Ga", 0.5, 0.3333, 0.4131], ["Ga", 0.6667, 0.6667, 0.4131], ["Ga", 0.8333, 1.0, 0.4131], ["Ga", 0.6667, 0.1667, 0.4131], ["Ga", 0.8333, 0.5, 0.4131], ["Ga", 0.0, 0.8333, 0.4131], ["Ga", 1.0, 0.3333, 0.4131], ["N", 0.0, 0.5, 0.4001], ["N", 0.1667, 0.8333, 0.4001], ["N", 0.0, 0.0, 0.4001], ["N", 0.1667, 0.3333, 0.4001], ["N", 0.3333, 0.6667, 0.4001], ["N", 0.3333, 0.1667, 0.4001], ["N", 0.5, 0.5, 0.4001], ["N", 0.6667, 0.8333, 0.4001], ["N", 0.5, 0.0, 0.4001], ["N", 0.6667, 0.3333, 0.4001], ["N", 0.8333, 0.6667, 0.4001], ["N", 0.8333, 0.1667, 0.4001], ["Ga", 0.0, 0.5, 0.3602], ["Ga", 0.1667, 0.8333, 0.3602], ["Ga", 0.0, 0.0, 0.3602], ["Ga", 0.1667, 0.3333, 0.3602], ["Ga", 0.3333, 0.6667, 0.3602], ["Ga", 0.3333, 0.1667, 0.3602], ["Ga", 0.5, 0.5, 0.3602], ["Ga", 0.6667, 0.8333, 0.3602], ["Ga", 0.5, 0.0, 0.3602], ["Ga", 0.6667, 0.3333, 0.3602], ["Ga", 0.8333, 0.6667, 0.3602], ["Ga", 0.8333, 0.1667, 0.3602], ["N", 0.1667, 0.6667, 0.3471], ["N", 0.3333, 1.0, 0.3471], ["N", 0.1667, 0.1667, 0.3471], ["N", 0.3333, 0.5, 0.3471], ["N", 0.5, 0.8333, 0.3471], ["N", 0.5, 0.3333, 0.3471], ["N", 0.6667, 0.6667, 0.3471], ["N", 0.8333, 1.0, 0.3471], ["N", 0.6667, 0.1667, 0.3471], ["N", 0.8333, 0.5, 0.3471], ["N", 0.0, 0.8333, 0.3471], ["N", 1.0, 0.3333, 0.3471], ["H", 0.3333, 1.0, 0.3263], ["H", 0.1667, 0.1667, 0.3263], ["H", 0.3333, 0.5, 0.3263], ["H", 0.5, 0.8333, 0.3263], ["H", 0.6667, 0.6667, 0.3263], ["H", 0.6667, 0.1667, 0.3263], ["H", 0.8333, 0.5, 0.3263], ["H", 0.0, 0.8333, 0.3263], ["H", 1.0, 0.3333, 0.3263], ["Ga", 0.9998, 0.5024, 0.9999], ["Ga", 0.1749, 0.8342, 0.9991], ["Ga", 0.9977, 0.9967, 0.0001], ["Ga", 0.1651, 0.3323, 0.0007], ["Ga", 0.3318, 0.6607, 0.0012], ["Ga", 0.3358, 0.1796, 0.999], ["Ga", 0.5027, 0.4985, 0.0006], ["Ga", 0.6621, 0.8304, 0.9997], ["Ga", 0.4977, 0.0018, 0.0014], ["Ga", 0.6705, 0.3321, 0.0019], ["Ga", 0.8361, 0.667, 0.0014], ["Ga", 0.8278, 0.1616, 0.999], ["N", 0.168, 0.6648, 0.0132], ["N", 0.3322, 0.0081, 0.0123], ["N", 0.1621, 0.1643, 0.0128], ["N", 0.3332, 0.4952, 0.0142], ["N", 0.4967, 0.8321, 0.0133], ["N", 0.5062, 0.336, 0.0138], ["N", 0.6699, 0.6687, 0.0131], ["N", 0.83, 0.9958, 0.0126], ["N", 0.6654, 0.1635, 0.0139], ["N", 0.8351, 0.5008, 0.014], ["N", 0.006, 0.8328, 0.0121], ["N", 0.9936, 0.3314, 0.0121], ["Ga", 0.1668, 0.6663, 0.053], ["Ga", 0.3329, 0.0016, 0.0525], ["Ga", 0.1663, 0.1663, 0.0527], ["Ga", 0.3334, 0.4992, 0.0534], ["Ga", 0.4999, 0.8331, 0.053], ["Ga", 0.5007, 0.3336, 0.0532], ["Ga", 0.667, 0.6671, 0.053], ["Ga", 0.8326, 0.9994, 0.0526], ["Ga", 0.6669, 0.1661, 0.0533], ["Ga", 0.8338, 0.5001, 0.0534], ["Ga", 0.0014, 0.8335, 0.0526], ["Ga", 0.9985, 0.3329, 0.0524], ["N", 0.0, 0.5, 0.066], ["N", 0.1667, 0.8333, 0.066], ["N", 0.0, 0.0, 0.066], ["N", 0.1667, 0.3333, 0.066], ["N", 0.3333, 0.6667, 0.066], ["N", 0.3333, 0.1667, 0.066], ["N", 0.5, 0.5, 0.066], ["N", 0.6667, 0.8333, 0.066], ["N", 0.5, 0.0, 0.066], ["N", 0.6667, 0.3333, 0.066], ["N", 0.8333, 0.6667, 0.066], ["N", 0.8333, 0.1667, 0.066], ["Ga", 0.0, 0.5, 0.1059], ["Ga", 0.1667, 0.8333, 0.1059], ["Ga", 0.0, 0.0, 0.1059], ["Ga", 0.1667, 0.3333, 0.1059], ["Ga", 0.3333, 0.6667, 0.1059], ["Ga", 0.3333, 0.1667, 0.1059], ["Ga", 0.5, 0.5, 0.1059], ["Ga", 0.6667, 0.8333, 0.1059], ["Ga", 0.5, 0.0, 0.1059], ["Ga", 0.6667, 0.3333, 0.1059], ["Ga", 0.8333, 0.6667, 0.1059], ["Ga", 0.8333, 0.1667, 0.1059], ["N", 0.1667, 0.6667, 0.1189], ["N", 0.3333, 1.0, 0.1189], ["N", 0.1667, 0.1667, 0.1189], ["N", 0.3333, 0.5, 0.1189], ["N", 0.5, 0.8333, 0.1189], ["N", 0.5, 0.3333, 0.1189], ["N", 0.6667, 0.6667, 0.1189], ["N", 0.8333, 1.0, 0.1189], ["N", 0.6667, 0.1667, 0.1189], ["N", 0.8333, 0.5, 0.1189], ["N", 0.0, 0.8333, 0.1189], ["N", 1.0, 0.3333, 0.1189], ["Ga", 0.1667, 0.6667, 0.1588], ["Ga", 0.3333, 1.0, 0.1588], ["Ga", 0.1667, 0.1667, 0.1588], ["Ga", 0.3333, 0.5, 0.1588], ["Ga", 0.5, 0.8333, 0.1588], ["Ga", 0.5, 0.3333, 0.1588], ["Ga", 0.6667, 0.6667, 0.1588], ["Ga", 0.8333, 1.0, 0.1588], ["Ga", 0.6667, 0.1667, 0.1588], ["Ga", 0.8333, 0.5, 0.1588], ["Ga", 0.0, 0.8333, 0.1588], ["Ga", 1.0, 0.3333, 0.1588], ["N", 0.0, 0.5, 0.1719], ["N", 0.1667, 0.8333, 0.1719], ["N", 0.0, 0.0, 0.1719], ["N", 0.1667, 0.3333, 0.1719], ["N", 0.3333, 0.6667, 0.1719], ["N", 0.3333, 0.1667, 0.1719], ["N", 0.5, 0.5, 0.1719], ["N", 0.6667, 0.8333, 0.1719], ["N", 0.5, 0.0, 0.1719], ["N", 0.6667, 0.3333, 0.1719], ["N", 0.8333, 0.6667, 0.1719], ["N", 0.8333, 0.1667, 0.1719], ["Ga", 0.0, 0.5, 0.2118], ["Ga", 0.1667, 0.8333, 0.2118], ["Ga", 0.0, 0.0, 0.2118], ["Ga", 0.1667, 0.3333, 0.2118], ["Ga", 0.3333, 0.6667, 0.2118], ["Ga", 0.3333, 0.1667, 0.2118], ["Ga", 0.5, 0.5, 0.2118], ["Ga", 0.6667, 0.8333, 0.2118], ["Ga", 0.5, 0.0, 0.2118], ["Ga", 0.6667, 0.3333, 0.2118], ["Ga", 0.8333, 0.6667, 0.2118], ["Ga", 0.8333, 0.1667, 0.2118], ["N", 0.1667, 0.6667, 0.2248], ["N", 0.3333, 1.0, 0.2248], ["N", 0.1667, 0.1667, 0.2248], ["N", 0.3333, 0.5, 0.2248], ["N", 0.5, 0.8333, 0.2248], ["N", 0.5, 0.3333, 0.2248], ["N", 0.6667, 0.6667, 0.2248], ["N", 0.8333, 1.0, 0.2248], ["N", 0.6667, 0.1667, 0.2248], ["N", 0.8333, 0.5, 0.2248], ["N", 0.0, 0.8333, 0.2248], ["N", 1.0, 0.3333, 0.2248], ["H", 0.3333, 1.0, 0.2456], ["H", 0.1667, 0.1667, 0.2456], ["H", 0.3333, 0.5, 0.2456], ["H", 0.5, 0.8333, 0.2456], ["H", 0.6667, 0.6667, 0.2456], ["H", 0.6667, 0.1667, 0.2456], ["H", 0.8333, 0.5, 0.2456], ["H", 0.0, 0.8333, 0.2456], ["H", 1.0, 0.3333, 0.2456], ["B", 0.6822, 0.7593, 0.8892], ["B", 0.7987, 0.2467, 0.8456], ["O", 0.478, 0.467, 0.609], ["O", 0.7023, 0.3277, 0.9654], ["O", 0.6567, 0.6629, 0.9056], ["N", 0.9166, 0.8693, 0.8252], ["N", 0.941, 0.3688, 0.6978], ["B", 0.0311, 0.9792, 0.9411], ["Mg", 0.7352, 0.2851, 0.7046], ["Mg", 0.6206, 0.4453, 0.6274], ["O", 0.4534, 0.3186, 0.8289], ["O", 0.7186, 0.5536, 0.8033], ["B", 0.1306, 0.7521, 0.7896], ["O", 0.345, 0.2588, 0.9656], ["O", 0.2869, 0.5777, 0.6053], ["B", 0.3645, 0.3658, 0.8353], ["B", 0.0548, 0.0216, 0.8933], ["N", 0.5746, 0.5213, 0.7599], ["O", 0.0004, 0.5552, 0.9624], ["B", 0.9357, 0.3137, 0.6223], ["B", 0.3415, 0.404, 0.6195], ["B", 0.9023, 0.0628, 0.62], ["O", 0.3029, 0.3849, 0.9296], ["O", 0.8999, 0.7044, 0.7346], ["O", 0.9697, 0.9602, 0.915], ["B", 0.5424, 0.6381, 0.7625], ["B", 0.4082, 0.3756, 0.9485], ["O", 0.1561, 0.3863, 0.6784], ["O", 0.9486, 0.5174, 0.7347], ["O", 0.3465, 0.6283, 0.9631], ["O", 0.0372, 0.1672, 0.7229], ["B", 0.1523, 0.5999, 0.805], ["B", 0.1929, 0.9819, 0.772], ["B", 0.987, 0.2716, 0.7727], ["N", 0.4998, 0.5222, 0.9617], ["O", 0.3199, 0.7933, 0.7184], ["O", 0.8152, 0.5395, 0.6988], ["O", 0.7881, 0.5626, 0.652], ["B", 0.3046, 0.6569, 0.6274], ["O", 0.9918, 0.7051, 0.7784], ["B", 0.7217, 0.133, 0.7596], ["O", 0.8039, 0.9718, 0.7939], ["Mg", 0.6403, 0.365, 0.8208], ["N", 0.6149, 0.8627, 0.6112], ["O", 0.8068, 0.9977, 0.7087], ["B", 0.2556, 0.0845, 0.9198], ["B", 0.0148, 0.4505, 0.7208], ["O", 0.56, 0.8779, 0.7079], ["O", 0.5692, 0.1558, 0.6514], ["O", 0.8982, 0.2813, 0.9311], ["O", 0.6517, 0.1892, 0.7446], ["O", 0.6513, 0.9894, 0.7628], ["O", 0.6037, 0.2773, 0.6097], ["B", 0.3551, 0.8829, 0.9515], ["B", 0.646, 0.4826, 0.7802], ["O", 0.3003, 0.3751, 0.8095], ["O", 0.9097, 0.767, 0.6791], ["B", 0.1983, 0.4024, 0.8021], ["B", 0.0133, 0.3587, 0.6755], ["O", 0.2175, 0.8952, 0.7893], ["O", 0.8374, 0.6444, 0.963], ["O", 0.2646, 0.5942, 0.6525], ["B", 0.89, 0.5877, 0.7236], ["Mg", 0.1764, 0.657, 0.934], ["O", 0.5093, 0.3668, 0.9283], ["O", 0.8137, 0.4877, 0.9296], ["N", 0.899, 0.1835, 0.6088], ["O", 0.0757, 0.6917, 0.9031], ["Mg", 0.5795, 0.9196, 0.9394], ["O", 0.6362, 0.253, 0.9195], ["O", 0.9605, 0.3253, 0.6498], ["Mg", 0.2341, 0.3249, 0.8911], ["O", 0.7757, 0.3453, 0.8409], ["O", 0.6587, 0.772, 0.7689], ["B", 0.4299, 0.875, 0.7036], ["B", 0.9532, 0.0622, 0.7073], ["B", 0.252, 0.4677, 0.6589], ["O", 0.1376, 0.4732, 0.7311], ["B", 0.5649, 0.1542, 0.6239], ["O", 0.1357, 0.4515, 0.922], ["O", 0.8195, 0.1477, 0.8504], ["O", 0.3266, 0.3934, 0.8586], ["O", 0.2236, 0.8193, 0.963], ["B", 0.5098, 0.2463, 0.9217], ["O", 0.1335, 0.347, 0.9647], ["O", 0.7717, 0.0997, 0.9634], ["O", 0.0036, 0.7215, 0.6283], ["O", 0.3908, 0.1212, 0.9184], ["O", 0.9597, 0.9678, 0.9632], ["Mg", 0.2033, 0.3427, 0.7181], ["O", 0.4323, 0.9644, 0.683], ["B", 0.7234, 0.3507, 0.9386], ["B", 0.0119, 0.3224, 0.9149], ["O", 0.1847, 0.9232, 0.6079], ["O", 0.5814, 0.3425, 0.7303], ["O", 0.4155, 0.6161, 0.7607], ["Mg", 0.9086, 0.677, 0.8174], ["O", 0.6811, 0.1006, 0.6872], ["O", 0.7425, 0.0445, 0.9172], ["O", 0.1156, 0.3206, 0.7805], ["B", 0.9905, 0.7768, 0.7554], ["O", 0.3987, 0.398, 0.7225], ["B", 0.026, 0.7267, 0.8837], ["O", 0.0979, 0.9388, 0.6519], ["Mg", 0.2832, 0.6562, 0.745], ["O", 0.5186, 0.0293, 0.6092], ["B", 0.0977, 0.8667, 0.6294], ["O", 0.2312, 0.3074, 0.6054], ["O", 0.3731, 0.8282, 0.9281], ["O", 0.9989, 0.0002, 0.8677], ["O", 0.2675, 0.118, 0.7724], ["O", 0.779, 0.6029, 0.607], ["O", 0.3367, 0.4244, 0.6473], ["N", 0.858, 0.2225, 0.7681], ["O", 0.0085, 0.0096, 0.6878], ["O", 0.4761, 0.9853, 0.9639], ["O", 0.5954, 0.776, 0.9624], ["B", 0.0042, 0.9069, 0.673], ["B", 0.4774, 0.6409, 0.961], ["B", 0.6857, 0.99, 0.7016], ["B", 0.8411, 0.6285, 0.6775], ["O", 0.7068, 0.8579, 0.8734], ["B", 0.8661, 0.6364, 0.6285], ["Mg", 0.8388, 0.0577, 0.8826], ["O", 0.8218, 0.9987, 0.6435], ["Mg", 0.6696, 0.5672, 0.9367], ["O", 0.0797, 0.9144, 0.7535], ["O", 0.9595, 0.9938, 0.6078], ["B", 0.8585, 0.9199, 0.8096], ["B", 0.6962, 0.9052, 0.7737], ["Mg", 0.3956, 0.2795, 0.7889], ["B", 0.8905, 0.5647, 0.9528], ["B", 0.806, 0.1409, 0.9372], ["O", 0.1929, 0.6647, 0.78], ["O", 0.1692, 0.4944, 0.8149], ["B", 0.9624, 0.8762, 0.8527], ["O", 0.3597, 0.7979, 0.6238], ["O", 0.0925, 0.6691, 0.8175], ["O", 0.1971, 0.1129, 0.8966], ["B", 0.6877, 0.9323, 0.6354], ["N", 0.6095, 0.333, 0.7797], ["O", 0.5778, 0.9402, 0.6496], ["O", 0.0256, 0.2429, 0.8957], ["B", 0.6117, 0.2866, 0.7531], ["B", 0.5102, 0.4223, 0.7362], ["N", 0.9723, 0.762, 0.8629], ["B", 0.1997, 0.4023, 0.9417], ["O", 0.1701, 0.0125, 0.9406], ["B", 0.5021, 0.8941, 0.6224], ["B", 0.558, 0.0414, 0.6691], ["O", 0.9415, 0.4262, 0.6087]]}, "structure_after_r2scan": {"lattice_angstrom": [[9.567, 5.524, 0.0], [-9.567, 5.524, 0.0], [0.0, 0.0, 49.054]], "sites_fractional": [["Ga", 0.9966, 0.4933, 0.5739], ["Ga", 0.1711, 0.8475, 0.5731], ["Ga", 0.9935, 0.9987, 0.5709], ["Ga", 0.1758, 0.3334, 0.5718], ["Ga", 0.3287, 0.6625, 0.571], ["Ga", 0.3219, 0.1615, 0.571], ["Ga", 0.4987, 0.5001, 0.5715], ["Ga", 0.6615, 0.8404, 0.575], ["Ga", 0.5057, 0.0066, 0.5704], ["Ga", 0.6636, 0.3278, 0.5716], ["Ga", 0.8312, 0.6652, 0.5697], ["Ga", 0.8485, 0.1725, 0.5729], ["N", 0.1611, 0.6711, 0.5614], ["N", 0.3404, 0.0061, 0.558], ["N", 0.1606, 0.1606, 0.5576], ["N", 0.3369, 0.5012, 0.5572], ["N", 0.4937, 0.8336, 0.5591], ["N", 0.496, 0.3292, 0.5597], ["N", 0.6643, 0.6713, 0.5601], ["N", 0.8276, 0.9986, 0.5582], ["N", 0.6766, 0.1699, 0.5592], ["N", 0.8299, 0.4954, 0.5591], ["N", 0.9984, 0.8329, 0.5591], ["N", 0.0122, 0.3394, 0.5582], ["Ga", 0.1651, 0.6671, 0.5203], ["Ga", 0.3343, 0.0006, 0.5186], ["Ga", 0.1656, 0.1662, 0.5184], ["Ga", 0.3335, 0.4997, 0.5185], ["Ga", 0.4997, 0.833, 0.5194], ["Ga", 0.4993, 0.3327, 0.5193], ["Ga", 0.6657, 0.6683, 0.5197], ["Ga", 0.8317, 0.9996, 0.5192], ["Ga", 0.6691, 0.1674, 0.5192], ["Ga", 0.8334, 0.4989, 0.5192], ["Ga", 0.0002, 0.8338, 0.5191], ["Ga", 0.0019, 0.3342, 0.5192], ["N", 0.0, 0.5, 0.506], ["N", 0.1667, 0.8333, 0.506], ["N", 0.0, 0.0, 0.506], ["N", 0.1667, 0.3333, 0.506], ["N", 0.3333, 0.6667, 0.506], ["N", 0.3333, 0.1667, 0.506], ["N", 0.5, 0.5, 0.506], ["N", 0.6667, 0.8333, 0.506], ["N", 0.5, 0.0, 0.506], ["N", 0.6667, 0.3333, 0.506], ["N", 0.8333, 0.6667, 0.506], ["N", 0.8333, 0.1667, 0.506], ["Ga", 0.0, 0.5, 0.4661], ["Ga", 0.1667, 0.8333, 0.4661], ["Ga", 0.0, 0.0, 0.4661], ["Ga", 0.1667, 0.3333, 0.4661], ["Ga", 0.3333, 0.6667, 0.4661], ["Ga", 0.3333, 0.1667, 0.4661], ["Ga", 0.5, 0.5, 0.4661], ["Ga", 0.6667, 0.8333, 0.4661], ["Ga", 0.5, 0.0, 0.4661], ["Ga", 0.6667, 0.3333, 0.4661], ["Ga", 0.8333, 0.6667, 0.4661], ["Ga", 0.8333, 0.1667, 0.4661], ["N", 0.1667, 0.6667, 0.453], ["N", 0.3333, 1.0, 0.453], ["N", 0.1667, 0.1667, 0.453], ["N", 0.3333, 0.5, 0.453], ["N", 0.5, 0.8333, 0.453], ["N", 0.5, 0.3333, 0.453], ["N", 0.6667, 0.6667, 0.453], ["N", 0.8333, 1.0, 0.453], ["N", 0.6667, 0.1667, 0.453], ["N", 0.8333, 0.5, 0.453], ["N", 0.0, 0.8333, 0.453], ["N", 1.0, 0.3333, 0.453], ["Ga", 0.1667, 0.6667, 0.4131], ["Ga", 0.3333, 1.0, 0.4131], ["Ga", 0.1667, 0.1667, 0.4131], ["Ga", 0.3333, 0.5, 0.4131], ["Ga", 0.5, 0.8333, 0.4131], ["Ga", 0.5, 0.3333, 0.4131], ["Ga", 0.6667, 0.6667, 0.4131], ["Ga", 0.8333, 1.0, 0.4131], ["Ga", 0.6667, 0.1667, 0.4131], ["Ga", 0.8333, 0.5, 0.4131], ["Ga", 0.0, 0.8333, 0.4131], ["Ga", 1.0, 0.3333, 0.4131], ["N", 0.0, 0.5, 0.4001], ["N", 0.1667, 0.8333, 0.4001], ["N", 0.0, 0.0, 0.4001], ["N", 0.1667, 0.3333, 0.4001], ["N", 0.3333, 0.6667, 0.4001], ["N", 0.3333, 0.1667, 0.4001], ["N", 0.5, 0.5, 0.4001], ["N", 0.6667, 0.8333, 0.4001], ["N", 0.5, 0.0, 0.4001], ["N", 0.6667, 0.3333, 0.4001], ["N", 0.8333, 0.6667, 0.4001], ["N", 0.8333, 0.1667, 0.4001], ["Ga", 0.0, 0.5, 0.3602], ["Ga", 0.1667, 0.8333, 0.3602], ["Ga", 0.0, 0.0, 0.3602], ["Ga", 0.1667, 0.3333, 0.3602], ["Ga", 0.3333, 0.6667, 0.3602], ["Ga", 0.3333, 0.1667, 0.3602], ["Ga", 0.5, 0.5, 0.3602], ["Ga", 0.6667, 0.8333, 0.3602], ["Ga", 0.5, 0.0, 0.3602], ["Ga", 0.6667, 0.3333, 0.3602], ["Ga", 0.8333, 0.6667, 0.3602], ["Ga", 0.8333, 0.1667, 0.3602], ["N", 0.1667, 0.6667, 0.3471], ["N", 0.3333, 1.0, 0.3471], ["N", 0.1667, 0.1667, 0.3471], ["N", 0.3333, 0.5, 0.3471], ["N", 0.5, 0.8333, 0.3471], ["N", 0.5, 0.3333, 0.3471], ["N", 0.6667, 0.6667, 0.3471], ["N", 0.8333, 1.0, 0.3471], ["N", 0.6667, 0.1667, 0.3471], ["N", 0.8333, 0.5, 0.3471], ["N", 0.0, 0.8333, 0.3471], ["N", 1.0, 0.3333, 0.3471], ["H", 0.3333, 1.0, 0.3263], ["H", 0.1667, 0.1667, 0.3263], ["H", 0.3333, 0.5, 0.3263], ["H", 0.5, 0.8333, 0.3263], ["H", 0.6667, 0.6667, 0.3263], ["H", 0.6667, 0.1667, 0.3263], ["H", 0.8333, 0.5, 0.3263], ["H", 0.0, 0.8333, 0.3263], ["H", 1.0, 0.3333, 0.3263], ["Ga", 0.0002, 0.5032, 0.9997], ["Ga", 0.1761, 0.8347, 0.9991], ["Ga", 0.9976, 0.9966, 0.0004], ["Ga", 0.1658, 0.3331, 0.0006], ["Ga", 0.3325, 0.6608, 0.001], ["Ga", 0.336, 0.1803, 0.9987], ["Ga", 0.5038, 0.4993, 0.0004], ["Ga", 0.6633, 0.8317, 0.9996], ["Ga", 0.4985, 0.0022, 0.0013], ["Ga", 0.6711, 0.3324, 0.0017], ["Ga", 0.8363, 0.6675, 0.0011], ["Ga", 0.8287, 0.1623, 0.9989], ["N", 0.1689, 0.6651, 0.0132], ["N", 0.3331, 0.009, 0.0122], ["N", 0.1626, 0.1648, 0.0128], ["N", 0.3343, 0.4959, 0.0142], ["N", 0.4973, 0.8324, 0.0133], ["N", 0.5068, 0.3365, 0.0136], ["N", 0.6707, 0.6697, 0.0131], ["N", 0.8304, 0.9967, 0.0128], ["N", 0.6662, 0.1641, 0.0138], ["N", 0.8356, 0.5014, 0.014], ["N", 0.0067, 0.8326, 0.0121], ["N", 0.9943, 0.3323, 0.0121], ["Ga", 0.1669, 0.6663, 0.0529], ["Ga", 0.333, 0.0018, 0.0524], ["Ga", 0.1663, 0.1665, 0.0526], ["Ga", 0.3334, 0.4993, 0.0533], ["Ga", 0.4998, 0.8331, 0.053], ["Ga", 0.5008, 0.3337, 0.0531], ["Ga", 0.6671, 0.6673, 0.0529], ["Ga", 0.8325, 0.9995, 0.0526], ["Ga", 0.6669, 0.1662, 0.0532], ["Ga", 0.8339, 0.5002, 0.0533], ["Ga", 0.0015, 0.8333, 0.0525], ["Ga", 0.9985, 0.3331, 0.0523], ["N", 0.0, 0.5, 0.066], ["N", 0.1667, 0.8333, 0.066], ["N", 0.0, 0.0, 0.066], ["N", 0.1667, 0.3333, 0.066], ["N", 0.3333, 0.6667, 0.066], ["N", 0.3333, 0.1667, 0.066], ["N", 0.5, 0.5, 0.066], ["N", 0.6667, 0.8333, 0.066], ["N", 0.5, 0.0, 0.066], ["N", 0.6667, 0.3333, 0.066], ["N", 0.8333, 0.6667, 0.066], ["N", 0.8333, 0.1667, 0.066], ["Ga", 0.0, 0.5, 0.1059], ["Ga", 0.1667, 0.8333, 0.1059], ["Ga", 0.0, 0.0, 0.1059], ["Ga", 0.1667, 0.3333, 0.1059], ["Ga", 0.3333, 0.6667, 0.1059], ["Ga", 0.3333, 0.1667, 0.1059], ["Ga", 0.5, 0.5, 0.1059], ["Ga", 0.6667, 0.8333, 0.1059], ["Ga", 0.5, 0.0, 0.1059], ["Ga", 0.6667, 0.3333, 0.1059], ["Ga", 0.8333, 0.6667, 0.1059], ["Ga", 0.8333, 0.1667, 0.1059], ["N", 0.1667, 0.6667, 0.1189], ["N", 0.3333, 1.0, 0.1189], ["N", 0.1667, 0.1667, 0.1189], ["N", 0.3333, 0.5, 0.1189], ["N", 0.5, 0.8333, 0.1189], ["N", 0.5, 0.3333, 0.1189], ["N", 0.6667, 0.6667, 0.1189], ["N", 0.8333, 1.0, 0.1189], ["N", 0.6667, 0.1667, 0.1189], ["N", 0.8333, 0.5, 0.1189], ["N", 0.0, 0.8333, 0.1189], ["N", 1.0, 0.3333, 0.1189], ["Ga", 0.1667, 0.6667, 0.1588], ["Ga", 0.3333, 1.0, 0.1588], ["Ga", 0.1667, 0.1667, 0.1588], ["Ga", 0.3333, 0.5, 0.1588], ["Ga", 0.5, 0.8333, 0.1588], ["Ga", 0.5, 0.3333, 0.1588], ["Ga", 0.6667, 0.6667, 0.1588], ["Ga", 0.8333, 1.0, 0.1588], ["Ga", 0.6667, 0.1667, 0.1588], ["Ga", 0.8333, 0.5, 0.1588], ["Ga", 0.0, 0.8333, 0.1588], ["Ga", 1.0, 0.3333, 0.1588], ["N", 0.0, 0.5, 0.1719], ["N", 0.1667, 0.8333, 0.1719], ["N", 0.0, 0.0, 0.1719], ["N", 0.1667, 0.3333, 0.1719], ["N", 0.3333, 0.6667, 0.1719], ["N", 0.3333, 0.1667, 0.1719], ["N", 0.5, 0.5, 0.1719], ["N", 0.6667, 0.8333, 0.1719], ["N", 0.5, 0.0, 0.1719], ["N", 0.6667, 0.3333, 0.1719], ["N", 0.8333, 0.6667, 0.1719], ["N", 0.8333, 0.1667, 0.1719], ["Ga", 0.0, 0.5, 0.2118], ["Ga", 0.1667, 0.8333, 0.2118], ["Ga", 0.0, 0.0, 0.2118], ["Ga", 0.1667, 0.3333, 0.2118], ["Ga", 0.3333, 0.6667, 0.2118], ["Ga", 0.3333, 0.1667, 0.2118], ["Ga", 0.5, 0.5, 0.2118], ["Ga", 0.6667, 0.8333, 0.2118], ["Ga", 0.5, 0.0, 0.2118], ["Ga", 0.6667, 0.3333, 0.2118], ["Ga", 0.8333, 0.6667, 0.2118], ["Ga", 0.8333, 0.1667, 0.2118], ["N", 0.1667, 0.6667, 0.2248], ["N", 0.3333, 1.0, 0.2248], ["N", 0.1667, 0.1667, 0.2248], ["N", 0.3333, 0.5, 0.2248], ["N", 0.5, 0.8333, 0.2248], ["N", 0.5, 0.3333, 0.2248], ["N", 0.6667, 0.6667, 0.2248], ["N", 0.8333, 1.0, 0.2248], ["N", 0.6667, 0.1667, 0.2248], ["N", 0.8333, 0.5, 0.2248], ["N", 0.0, 0.8333, 0.2248], ["N", 1.0, 0.3333, 0.2248], ["H", 0.3333, 1.0, 0.2456], ["H", 0.1667, 0.1667, 0.2456], ["H", 0.3333, 0.5, 0.2456], ["H", 0.5, 0.8333, 0.2456], ["H", 0.6667, 0.6667, 0.2456], ["H", 0.6667, 0.1667, 0.2456], ["H", 0.8333, 0.5, 0.2456], ["H", 0.0, 0.8333, 0.2456], ["H", 1.0, 0.3333, 0.2456], ["B", 0.6884, 0.7656, 0.8887], ["B", 0.8167, 0.2721, 0.8468], ["O", 0.4991, 0.4826, 0.6103], ["O", 0.7024, 0.3275, 0.9653], ["O", 0.6603, 0.6688, 0.9053], ["N", 0.9395, 0.8943, 0.8254], ["N", 0.9645, 0.4048, 0.6978], ["B", 0.0264, 0.9745, 0.9422], ["Mg", 0.7593, 0.2983, 0.7052], ["Mg", 0.6513, 0.4717, 0.6286], ["O", 0.482, 0.3533, 0.828], ["O", 0.7493, 0.5835, 0.803], ["B", 0.1679, 0.803, 0.7904], ["O", 0.3429, 0.2606, 0.9655], ["O", 0.2963, 0.5885, 0.6056], ["B", 0.3874, 0.3909, 0.8356], ["B", 0.0565, 0.0258, 0.895], ["N", 0.5951, 0.5448, 0.7608], ["O", 0.0001, 0.557, 0.9624], ["B", 0.9502, 0.3255, 0.6233], ["B", 0.3605, 0.4109, 0.6196], ["B", 0.913, 0.0717, 0.6203], ["O", 0.305, 0.3911, 0.9299], ["O", 0.9274, 0.7459, 0.7362], ["O", 0.969, 0.9563, 0.9159], ["B", 0.5593, 0.6592, 0.764], ["B", 0.4086, 0.3783, 0.9484], ["O", 0.1762, 0.4115, 0.6793], ["O", 0.9925, 0.5714, 0.7334], ["O", 0.3482, 0.6276, 0.9632], ["O", 0.0627, 0.1997, 0.7239], ["B", 0.1974, 0.6573, 0.8064], ["B", 0.2195, 0.0307, 0.7728], ["B", 0.0115, 0.3148, 0.7764], ["N", 0.5033, 0.5239, 0.9615], ["O", 0.3583, 0.8261, 0.7204], ["O", 0.8537, 0.5943, 0.6985], ["O", 0.8221, 0.6234, 0.6524], ["B", 0.3215, 0.6728, 0.6273], ["O", 0.0278, 0.7481, 0.7791], ["B", 0.7536, 0.1669, 0.7607], ["O", 0.8357, 0.9951, 0.7916], ["Mg", 0.667, 0.3918, 0.8203], ["N", 0.6268, 0.876, 0.6111], ["O", 0.8412, 0.0163, 0.7081], ["B", 0.2538, 0.0834, 0.9224], ["B", 0.0451, 0.4913, 0.7201], ["O", 0.5938, 0.8988, 0.7075], ["O", 0.6022, 0.1776, 0.6516], ["O", 0.8995, 0.2846, 0.9314], ["O", 0.6862, 0.223, 0.7443], ["O", 0.6857, 0.022, 0.7613], ["O", 0.623, 0.2961, 0.6104], ["B", 0.3583, 0.8833, 0.9515], ["B", 0.6764, 0.512, 0.7801], ["O", 0.3314, 0.4184, 0.8108], ["O", 0.9709, 0.8226, 0.6794], ["B", 0.2354, 0.4549, 0.8037], ["B", 0.0339, 0.384, 0.6762], ["O", 0.2494, 0.947, 0.7899], ["O", 0.8361, 0.6443, 0.9629], ["O", 0.2918, 0.6156, 0.6528], ["B", 0.9261, 0.6362, 0.7234], ["Mg", 0.1763, 0.6614, 0.9333], ["O", 0.5072, 0.3656, 0.9282], ["O", 0.813, 0.4873, 0.9296], ["N", 0.9124, 0.1945, 0.6094], ["O", 0.0731, 0.6986, 0.9041], ["Mg", 0.5832, 0.9225, 0.9391], ["O", 0.6343, 0.2518, 0.9198], ["O", 0.9816, 0.3382, 0.6505], ["Mg", 0.2389, 0.3251, 0.8912], ["O", 0.8012, 0.3755, 0.8421], ["O", 0.674, 0.7964, 0.7681], ["B", 0.4662, 0.9036, 0.705], ["B", 0.9881, 0.0972, 0.7071], ["B", 0.2693, 0.4847, 0.659], ["O", 0.1651, 0.5065, 0.7305], ["B", 0.5872, 0.1731, 0.6244], ["O", 0.1366, 0.4576, 0.9227], ["O", 0.8295, 0.1682, 0.8517], ["O", 0.3383, 0.3965, 0.8597], ["O", 0.2271, 0.8188, 0.9633], ["B", 0.5075, 0.2438, 0.9227], ["O", 0.1345, 0.3507, 0.9649], ["O", 0.7737, 0.1007, 0.9635], ["O", 0.0277, 0.7757, 0.6245], ["O", 0.3886, 0.1174, 0.9214], ["O", 0.9525, 0.9628, 0.964], ["Mg", 0.2307, 0.3744, 0.719], ["O", 0.4692, 0.9966, 0.6851], ["B", 0.7231, 0.3503, 0.9385], ["B", 0.015, 0.3266, 0.9156], ["O", 0.2077, 0.9713, 0.6036], ["O", 0.6113, 0.3744, 0.7301], ["O", 0.4294, 0.6313, 0.7645], ["Mg", 0.9378, 0.706, 0.8171], ["O", 0.718, 0.1197, 0.6862], ["O", 0.7464, 0.0479, 0.9171], ["O", 0.1422, 0.3723, 0.7835], ["B", 0.02, 0.8196, 0.7566], ["O", 0.4285, 0.4311, 0.7219], ["B", 0.0276, 0.7366, 0.8843], ["O", 0.1383, 0.9948, 0.649], ["Mg", 0.3095, 0.6848, 0.7464], ["O", 0.5332, 0.0462, 0.6097], ["B", 0.1243, 0.9202, 0.6263], ["O", 0.2603, 0.3122, 0.6033], ["O", 0.3758, 0.8291, 0.9281], ["O", 0.0049, 0.0133, 0.8693], ["O", 0.2909, 0.1672, 0.7728], ["O", 0.8002, 0.626, 0.6069], ["O", 0.3412, 0.4294, 0.6465], ["N", 0.8804, 0.258, 0.7728], ["O", 0.0537, 0.0644, 0.6859], ["O", 0.479, 0.9859, 0.9639], ["O", 0.5966, 0.778, 0.9626], ["B", 0.0519, 0.9611, 0.6717], ["B", 0.4799, 0.642, 0.9609], ["B", 0.7205, 0.0093, 0.701], ["B", 0.8858, 0.6853, 0.6777], ["O", 0.7151, 0.8654, 0.873], ["B", 0.8915, 0.6844, 0.6278], ["Mg", 0.8432, 0.0657, 0.8821], ["O", 0.8335, 0.0051, 0.6438], ["Mg", 0.6702, 0.5676, 0.9356], ["O", 0.1041, 0.9586, 0.7549], ["O", 0.9662, 0.0003, 0.6075], ["B", 0.8861, 0.9454, 0.8087], ["B", 0.7237, 0.9324, 0.7721], ["Mg", 0.4271, 0.332, 0.7874], ["B", 0.8899, 0.5653, 0.9526], ["B", 0.8086, 0.1434, 0.9372], ["O", 0.2355, 0.7199, 0.7812], ["O", 0.219, 0.5553, 0.8165], ["B", 0.9733, 0.8926, 0.8533], ["O", 0.3733, 0.8136, 0.6229], ["O", 0.1334, 0.7227, 0.8187], ["O", 0.1984, 0.1159, 0.8994], ["B", 0.6997, 0.9424, 0.6354], ["N", 0.6419, 0.3635, 0.7794], ["O", 0.5927, 0.954, 0.6496], ["O", 0.0313, 0.2466, 0.897], ["B", 0.6436, 0.3191, 0.7527], ["B", 0.5376, 0.4518, 0.736], ["N", 0.9785, 0.7758, 0.8635], ["B", 0.2027, 0.4093, 0.9421], ["O", 0.1656, 0.0089, 0.9429], ["B", 0.5164, 0.9103, 0.6225], ["B", 0.59, 0.0634, 0.6694], ["O", 0.9549, 0.4376, 0.6096]]}, "definitions": "The barrier for holes is the channel's valence edge less the insulator's, and that for electrons is the insulator's conduction edge less the channel's. By our own rule, the glass's valence edge passes over one filled level for every 20 anions, which in oxides usually puts it 0.2 to 0.7 eV under the highest, and with nitrogen can put it further. Its conduction edge passes over up to as many empty levels that are spread over fewer than ten atoms.", "run_times": ["r²SCAN and HSE06 on the channel's crystal (4 atoms): 11 s on 16 vCPUs (Intel Xeon).", "melt, quench and vibrations of the glass with PET-MAD, 6 runs (140 atoms): 2,508 to 3,139 s each on 4 vCPUs (AMD EPYC).", "r²SCAN relaxation of the glass in the DFT code, 6 runs (140 atoms): 161 to 711 s each on 16 vCPUs (AMD EPYC, Intel Xeon).", "levels of the glass in the DFT code, once with HSE06 and twice with dielectric-dependent PBE0, 6 runs (140 atoms): 285 to 620 s each on 16 vCPUs (AMD EPYC, Intel Xeon).", "melt and quench of the insulator on the channel with PET-MAD, 10 runs (319 atoms): 1,240 to 3,210 s each on 16 vCPUs (AMD EPYC, Intel Xeon).", "r²SCAN relaxation of the stack in the DFT code, 10 runs (409 atoms): 488 to 840 s each on 16 vCPUs (AMD EPYC)."]}